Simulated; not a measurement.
{"formula": "BaVMoO6", "space_group": "C2", "property": "band gap", "method": {"name": "HSE06, without phonons or spin–orbit coupling", "program": "dft", "known_error": "In our tests on seven magnetic oxides of Ti or V, HSE06's gap was 0.9 to 2.2 eV wider than the measured one."}, "notes": ["The least direct gap is taken within one spin.", "HSE06's band edges were sought on its k-mesh, at points where the ground state's bands lie at or near their edges, and where its own levels pointed to a narrower gap. So a place that symmetry doesn't fix is usually taken from those bands, and is only rough.", "Excitations within a partly filled d shell can absorb light far below this gap.", "Coordinates of k are in the reciprocal axes of the conventional cell.", "The remaining notes are on the crystal's structure and ground state.", "r²SCAN+U can choose the wrong magnetic order, or give one to a crystal that really has none.", "A U can give moments to a compound with one d electron that really has none, as it does the metal SrVO₃, and VO₂, whose ions really pair."], "caution": "The crystal's structure or ground state is in some doubt; see the notes after the results.", "values": {"band_gap_eV": 2.51, "gap_type": "indirect", "valence_top_at": "near k = (0.24, 0, −0.29)", "conduction_bottom_at": "near k = (0.55, 0, 0.33)", "least_direct_gap_eV": 2.65, "least_direct_gap_at": "near k = (0.5, 0, 0.25)", "sizes_of_the_largest_moments_within_atomic_spheres_μB": {"V": 0.78}}, "structure": {"cell": {"a": 5.072, "b": 9.17, "c": 5.65, "beta": 92.17}, "sites": [["Ba", "2a", 0, 0, 0], ["V", "2b", 0, 0.3418, 0.5], ["Mo", "2b", 0, 0.6654, 0.5], ["O", "4c", 0.109, 0.5036, 0.3135], ["O", "4c", 0.2091, 0.2042, 0.2986], ["O", "4c", 0.2083, 0.7986, 0.3056]], "relaxed_in": "r²SCAN+U (U = 1 eV on V and 2.7 eV on Mo)", "starting_structure": "a calculated one from the Alexandria database"}, "ground_state": {"method": "r²SCAN+U", "program": "dft", "energy_above_hull_meV_per_atom": 91, "band_gap_eV": 1.08, "magnetic_order": "ferromagnetic", "kind_of_order_is_decided_in_this_method": false}, "notes_on_the_results": {"notes": ["Both edges belong to the majority spin.", "The remaining notes are on the crystal's structure and ground state.", "The magnetic order is undecided, since the lowest states are too close to rank with confidence.", "The gap depends on the order: in r²SCAN+U and on the same k-points, another state, with opposed spins and no net moment, has a gap that is 0.07 eV wider."]}, "run_times": {"this_property": ["HSE06 single point with band energies (9 atoms, 4×4×4 k-mesh, bands at 4 k-points, spin-polarised): 34 s on 16 vCPUs (AMD EPYC)."]}}